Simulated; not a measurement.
{"material": "amorphous Fe₇₀B₁₈Mo₁₂", "nominal_atomic_percent": {"B": 18.0, "Fe": 70.0, "Mo": 12.0}, "how_its_cells_were_made": "The learned potential PET-OMat-S 1.0 cooled 4 melts of about 100 atoms (starting temperature 2700 to 2900 K) at 74 to 80 K/ps, with its pressure corrected to DFT's, to 45% of their starting temperature, and then to 300 K in a few ps. VASP, in r²SCAN at one k-point, with collinear spin from a ferromagnetic start, then relaxed each glass's atoms and volume at 0 K. So fast a quench leaves more disorder than a real glass has, and the composition may really crystallise or unmix.", "cell": "Number 3 of 4. One cell's values scatter about the glass's.", "atoms_in_the_cell": {"B": 18, "Fe": 70, "Mo": 12}, "structure": {"method": "A learned potential's quench, relaxed in r²SCAN by VASP.", "cubic_cell_side_angstrom": 10.379, "positions_angstrom": {"B": [[2.16, 8.24, 6.92], [3.49, 6.82, 8.93], [0.48, 9.29, 2.53], [0.83, 0.81, 4.8], [2.46, 1.21, 10.11], [0.6, 4.56, 0.43], [1.38, 2.1, 8.92], [10.13, 9.42, 8.68], [9.31, 3.68, 5.59], [1.57, 3.91, 9.36], [4.7, 5.82, 1.48], [2.49, 1.43, 4.9], [3.88, 7.35, 1.77], [5.68, 0.82, 1.27], [8.75, 4.82, 8.66], [8.21, 0.81, 3.44], [7.59, 3.73, 1.75], [8.36, 1.66, 9.37]], "Fe": [[7.41, 1.03, 7.51], [9.88, 7.47, 2.89], [3.85, 8.78, 8.11], [2.91, 5.04, 7.9], [7.64, 5.05, 5.09], [2.77, 8.37, 0.07], [9.18, 5.45, 6.84], [2.1, 2.24, 3.02], [5.95, 7.34, 2.47], [0.69, 2.99, 4.66], [8.91, 5.2, 0.31], [6.18, 1.15, 9.54], [0.11, 8.88, 0.39], [8.38, 3.13, 7.34], [4.67, 4.76, 5.88], [6.18, 2.75, 5.59], [1.53, 2.74, 0.8], [10.29, 0.93, 10.37], [6.52, 9.46, 0.63], [1.43, 5.0, 2.67], [9.88, 3.17, 9.55], [4.95, 5.02, 9.51], [6.39, 9.0, 8.52], [9.87, 3.64, 2.02], [9.24, 7.49, 8.61], [4.07, 8.33, 3.96], [3.62, 5.96, 3.41], [7.19, 6.33, 9.11], [0.99, 6.42, 6.74], [4.22, 10.32, 10.05], [3.47, 6.98, 6.05], [6.67, 4.8, 7.32], [9.86, 1.09, 8.01], [3.49, 3.04, 9.76], [1.34, 7.68, 8.76], [8.75, 9.53, 1.93], [1.7, 10.11, 8.84], [3.64, 4.0, 1.8], [7.07, 0.49, 5.13], [3.42, 2.69, 6.29], [5.19, 0.68, 6.91], [3.0, 9.89, 6.01], [6.59, 5.43, 0.92], [8.36, 5.64, 2.75], [2.15, 10.04, 3.66], [8.34, 9.33, 6.86], [5.19, 6.71, 7.65], [3.39, 1.23, 8.21], [6.48, 10.01, 2.95], [4.25, 9.42, 1.9], [0.35, 5.51, 8.92], [1.98, 7.82, 2.23], [5.26, 2.93, 7.98], [2.27, 4.89, 5.23], [8.38, 9.91, 9.6], [5.55, 2.96, 0.91], [0.31, 6.63, 0.8], [9.47, 7.4, 5.51], [8.33, 3.02, 3.79], [9.68, 9.64, 4.32], [1.48, 1.34, 6.71], [8.07, 7.55, 0.71], [5.74, 6.61, 4.9], [7.4, 7.13, 6.72], [9.3, 1.45, 5.56], [6.2, 2.08, 3.07], [3.73, 1.49, 1.55], [3.97, 3.23, 4.03], [10.23, 5.25, 4.52], [1.9, 10.35, 1.27]], "Mo": [[7.58, 8.18, 4.21], [5.15, 7.5, 10.3], [7.96, 1.57, 1.24], [5.96, 4.59, 3.23], [10.3, 1.12, 2.71], [0.42, 9.41, 6.52], [2.65, 5.71, 0.26], [0.69, 3.6, 7.16], [4.48, 0.68, 4.25], [5.57, 8.86, 5.97], [7.24, 3.59, 9.66], [1.51, 7.62, 4.59]]}}, "density": {"method": "The volume that VASP's r²SCAN gave after the learned potential's quench.", "known_error": "Against 31 measured amorphous metals it was 3% high on average, and its root-mean-square error in a change was 9%.", "g_per_cm3": 7.81}}